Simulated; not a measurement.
{"formula": "KMgCrBr6", "space_group": "P-31c", "property": "magnetic ordering temperature, exchange couplings and magnons", "method": {"name": "r²SCAN+U+rVV10 (U = 1 eV on Cr) fit to collinear orders' energies, with a classical Monte Carlo", "program": "The DFT code and UppASD 6.0.2", "known_error": "On oxides and fluorides with a U it was mostly too low, and came within a quarter of the measured ordering temperature for 7 of 9 in our first test but only 1 of 11 in a second, where it gave 0.1 to 2 times the measured one, and it was far too high for a ferromagnetic iodide."}, "notes": ["These values belong to the calculated collinear order, which may well not be the real one, and another order would have others.", "The couplings are from the energies of collinear orders, with the relaxed crystal held. 9 runs were made, in cells of up to 36 atoms. The k-meshes have 8 to 32 points.", "The Curie–Weiss temperature is much rougher than an ordering temperature, and can have the wrong sign where couplings compete.", "A coupling's neighbours are the number of such pairs that an atom of its first site has, on average.", "With the same couplings, quantum spins S would have mean-field and Curie–Weiss temperatures (S + 1)/S times as large as these classical ones.", "With a U the couplings and magnons may still be too strong. Classical spins order too low, which can hide that in the temperature.", "The remaining notes are on the crystal's structure and ground state.", "In our tests on five chlorides and bromides, the gap in r²SCAN with a U was up to 1.5 eV too narrow.", "r²SCAN+U+rVV10 can choose the wrong magnetic order, or give one to a crystal that really has none."], "caution": "The crystal's structure or ground state is in some doubt; see the notes after the results.", "values": {"curie_temperature_K": 4.2, "mean_field_temperature_K": 6.0, "curie_weiss_temperature_K": 6.0, "model_keeps_the_order": true, "magnon_bandwidth_meV": 1.5, "spin_wave_stiffness_meV_Å2": 6.8, "exchange_stiffness_pJ_per_m": 0.03, "mean_spins_with_what_they_induce_μB": {"Cr": 3.0}, "chief_couplings": [{"pair": "Cr–Cr", "distance_Å": 6.7, "neighbours": 6, "J_meV": 0.23}, {"pair": "Cr–Cr", "distance_Å": 8.06, "neighbours": 6, "J_meV": 0.03}]}, "structure": {"cell": {"a": 6.697, "c": 14.14}, "sites": [["K", "2b", 0, 0, 0], ["Mg", "2c", "1/3", "2/3", 0.25], ["Cr", "2d", "2/3", "1/3", 0.25], ["Br", "12i", 0.0149, 0.3742, 0.6459]], "relaxed_in": "r²SCAN+U+rVV10 (U = 1 eV on Cr)", "starting_structure": "a calculated one from the Alexandria database"}, "ground_state": {"method": "r²SCAN+U+rVV10", "program": "dft", "energy_above_hull_meV_per_atom": 32, "magnetic_order": "ferromagnetic", "kind_of_order_is_decided_in_this_method": false}, "notes_on_the_results": {"notes": ["They are fitted to E = −Σ J e·e over pairs of unit vectors, so a positive J favours parallel spins. There are 2 couplings, out to 8.1 Å, which take in those of longer bonds. The fit misses the energies by 0.01 meV per spin, where those energies span 1.0 meV per spin.", "All of one atom's couplings add up to: Cr +1.54 meV.", "In the model this order is stable against every small turn, so no spiral, canting or other order lies lower.", "The magnons are from linear spin-wave theory without anisotropy. Their stiffness is the geometric mean of three principal values that run from 2.8 to 11 meV Å².", "The remaining notes are on the crystal's structure and ground state.", "The magnetic order is undecided, since the lowest states are too close to rank with confidence."]}, "run_times": {"this_property": ["r²SCAN+U+rVV10 single point, 2 runs (18 atoms, 32 k-points, spin-polarised): 26 to 32 s each on 4 vCPUs (Intel Xeon).", "r²SCAN+U+rVV10 single point, 7 runs (36 atoms, spin-polarised): from 18 s to 42 s (both of those: 8 k-points) on 16 vCPUs (Intel Xeon), summing to 3.0 min.", "UppASD, classical Heisenberg Monte Carlo temperature scan with the model's ground state and spin waves (2 spins and 12 couplings per cell, supercells of some thousands of spins): 31 s on 16 vCPUs (AMD EPYC).", "Together these used 60 vCPU-minutes."]}}